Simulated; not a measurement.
{"formula": "Ba2Y2O5", "space_group": "C2/m", "property": "point defect", "of": {"defect": "interstitial O"}, "method": {"name": "HSE06 supercell at one k-point, with the atoms held where r²SCAN left them after a search in PBEsol, and corrected for its size", "program": "VASP 6.6.1, with our DFT code for the band gap and the permittivities, and pydefect 0.10.1 for the correction", "known_error": "This sort of defect wasn't checked systematically, but donors' levels deeper than 0.1 eV were 0.3 eV from measured ones on average, and anion vacancies' 0.5 eV."}, "notes": ["Charges from 0 to −2 were calculated, in a supercell of 72 atoms whose images lie 11.1 Å apart. There, at one mean-value k-point, away from Γ, VASP relaxed eleven defect structures with PBEsol, and then, with r²SCAN, the best at each charge that the defect held. A relaxation stops, often at its first step in the second functional, once it is predicted to gain under 4 meV more in the first or 8 meV in the second, and that gain is counted. One that runs out of steps may have up to 50 meV left. The size correction (after Kumagai and Oba) uses a static permittivity of 13.9 to 19.9 by axis.", "Only its likeliest places were calculated, so a lower one may have been missed. Only the nearest neighbours are listed, so longer bonds may be left out.", "The remaining notes are on the crystal's structure and ground state.", "The gap in r²SCAN is typically 20 to 30% too narrow, by our tests."], "caution": "Some of these results are doubtful; see the notes after them.", "values": {"host_band_gap_eV": 4.35, "stable_charges": [0, -2], "further_charges_may_be_stable": true, "transition_levels": [{"charges": "0/-2", "above_valence_band_eV": 1.96, "below_conduction_band_eV": 2.39}]}, "structure": {"cell": {"a": 12.346, "b": 4.299, "c": 7.082, "beta": 123.71}, "sites": [["Ba", "4i", 0.3702, 0, 0.0214], ["Y", "4i", 0.1125, 0, 0.4132], ["O", "2a", 0, 0, 0], ["O", "4i", 0.1133, 0, 0.7265], ["O", "4i", 0.3442, 0, 0.6188]], "relaxed_in": "r²SCAN", "starting_structure": "a calculated one from the Alexandria database"}, "ground_state": {"method": "r²SCAN", "program": "our DFT code", "energy_above_hull_meV_per_atom": 56, "magnetic_order": "none"}, "notes_on_the_results": {"notes": ["VASP then ran HSE06 on three of the defect's structures and on the perfect cell, with the atoms held. Those are the states that were stable in r²SCAN or might become so, and the hybrid hasn't tested any other charge. The valence-band top is the perfect cell's highest level, moved by r²SCAN's step from its k-point to the true top, and the gap of 4.3 eV is HSE06's by our DFT code.", "As the Fermi level rises through the gap, the defect's charge goes from 0 to −2. (0/−2) lies 1.96 eV above the valence-band top and 2.39 eV below the conduction-band bottom. It takes more than one electron at once, but there the charge −1 lies 0.01 eV higher, so near that a negative U isn't shown. No positive state was found to be stable in the gap.", "Counting from the valence-band top, the study from r²SCAN's energies, in the same gap, has (0/−1) at 1.70 eV; (−1/−2) at 2.00 eV.", "At a charge of −2, it has 3 Y at 2.42 to 2.60 Å, 6 O at 2.51 to 2.95 Å and 3 Ba at 2.61 to 2.73 Å. At a charge of 0, it has 1 O at 1.52 Å.", "At a charge of 0, HSE06 leaves a force of 1.0 eV/Å, net of any in the perfect cell, on an atom, so that state might gain up to some tenths of an eV by relaxing.", "No run was made at a positive charge, since the search stops where PBEsol shows no level of the defect's own for more holes, so such a state isn't ruled out.", "HSE06 often makes so wide a gap too narrow, by a few tenths of an eV or, in the widest, by over 2 eV, so levels may lie further from one edge or both than is given, and one just inside the true gap may be missed.", "The remaining notes are on the crystal's structure and ground state.", "Another structure of this formula, one built by analogy in space group Pbam, lies 5 meV per atom below the crystal."]}, "run_times": {"this_property": ["Our DFT code, r²SCAN single point (9 atoms, 72 k-points): 7 s on 4 vCPUs (Intel Xeon Platinum 8488C).", "Our DFT code, HSE06 single point with band energies (9 atoms, 36 k-points, bands at 3 k-points): 29 s on 16 vCPUs (AMD EPYC).", "Our DFT code, r²SCAN single point with band energies (9 atoms, 135 k-points, bands at 4 k-points): 6 s on 4 vCPUs (AMD EPYC 9R45).", "Our DFT code, r²SCAN DFPT Γ-point phonons, permittivity and Born charges with their ground state (9 atoms, 72 k-points, further k-points of its own for the field's response): 19 s on 16 vCPUs (AMD EPYC).", "pydefect, finite-size charge corrections, 8 runs: 2 to 3 s each on 4 vCPUs, summing to 17 s.", "Its runs, timed or not, include those on the perfect crystal, and the semilocal search for the defect's structures."]}}